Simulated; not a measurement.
{"material": "amorphous Ta₅₂Nb₄₁Ge₇ oxide", "nominal_atomic_percent": {"Ge": 2.02, "Nb": 11.83, "O": 71.14, "Ta": 15.01}, "how_its_cells_were_made": "The learned potential PET-MAD-S 1.6 cooled 6 melts of about 97 atoms (starting temperature 4100 to 4400 K) at 90 to 98 K/ps, with its pressure corrected to DFT's, to 45% of their starting temperature, and then to 300 K in a few ps. VASP, in r²SCAN+rVV10 without spin, then relaxed each glass's atoms and volume at 0 K. Springs kept the hot anions from pairing. So fast a quench leaves more disorder than a real glass has, and the composition may really crystallise or unmix.", "cell": "Number 5 of 6. One cell's values scatter about the glass's.", "atoms_in_the_cell": {"Ge": 2, "Nb": 11, "O": 69, "Ta": 15}, "structure": {"method": "A learned potential's quench, last relaxed in r²SCAN+rVV10 by our DFT code.", "cubic_cell_side_angstrom": 11.076, "positions_angstrom": {"Ge": [[2.31, 3.82, 4.36], [2.03, 1.74, 6.99]], "Nb": [[9.66, 9.55, 2.12], [5.24, 2.13, 3.16], [10.5, 0.13, 9.03], [2.24, 7.03, 10.04], [7.94, 9.87, 6.58], [2.12, 6.94, 3.59], [5.91, 9.39, 1.6], [5.19, 4.89, 7.33], [3.34, 4.24, 1.0], [2.26, 9.5, 1.29], [7.46, 4.87, 4.46]], "O": [[6.93, 2.44, 0.36], [10.74, 3.99, 6.6], [3.95, 7.23, 3.74], [6.84, 1.46, 9.19], [1.68, 8.69, 10.65], [2.76, 4.87, 2.67], [0.36, 1.53, 7.54], [5.85, 9.08, 3.38], [2.01, 5.4, 11.01], [8.02, 2.29, 5.76], [8.33, 10.82, 4.91], [9.53, 0.34, 2.55], [10.13, 9.4, 9.18], [4.2, 1.07, 10.35], [4.39, 2.77, 1.55], [6.57, 0.29, 6.81], [5.81, 6.26, 8.57], [6.26, 3.8, 8.67], [4.05, 7.27, 10.12], [6.01, 7.59, 0.93], [6.75, 8.6, 5.97], [1.34, 10.87, 9.19], [0.66, 3.56, 3.83], [0.36, 9.67, 1.77], [4.96, 6.31, 6.04], [9.46, 8.59, 6.15], [2.95, 1.85, 8.42], [5.99, 3.79, 3.74], [1.12, 8.12, 4.67], [9.64, 8.24, 0.42], [9.36, 0.35, 7.49], [2.09, 7.54, 1.85], [2.18, 0.21, 0.69], [8.52, 2.86, 8.09], [2.35, 0.4, 5.94], [2.69, 10.02, 3.21], [3.4, 4.85, 7.66], [2.05, 3.27, 6.16], [7.74, 9.48, 8.42], [9.1, 5.72, 1.81], [5.24, 2.97, 6.58], [4.81, 5.07, 0.21], [10.35, 1.67, 5.01], [5.61, 0.35, 1.63], [4.92, 0.57, 4.31], [0.25, 6.2, 3.41], [3.51, 2.62, 4.03], [9.27, 5.77, 4.59], [7.07, 4.82, 6.19], [1.77, 6.69, 8.31], [2.24, 5.44, 5.15], [8.86, 3.48, 3.54], [9.49, 3.45, 10.4], [7.46, 5.16, 10.65], [0.95, 4.19, 8.76], [0.14, 6.41, 6.46], [7.67, 7.51, 10.16], [7.06, 1.59, 3.21], [9.11, 0.17, 10.42], [10.55, 5.78, 10.33], [0.04, 4.05, 1.35], [7.87, 9.62, 1.25], [9.56, 8.41, 3.51], [4.11, 9.36, 0.94], [6.44, 10.15, 10.5], [4.17, 9.09, 5.61], [0.31, 1.85, 10.15], [2.2, 2.99, 0.01], [6.71, 6.5, 3.96]], "Ta": [[5.44, 7.68, 4.87], [10.38, 7.36, 5.07], [5.92, 0.86, 10.85], [0.31, 3.83, 10.53], [1.36, 5.09, 7.12], [7.68, 3.28, 9.92], [8.39, 9.42, 10.19], [3.5, 10.56, 4.77], [8.75, 1.3, 3.97], [9.06, 6.4, 0.11], [9.88, 2.38, 6.7], [10.38, 4.59, 3.01], [6.74, 2.08, 7.26], [5.86, 6.49, 10.43], [2.23, 1.18, 10.13]]}}, "density": {"method": "The volume that VASP's r²SCAN+rVV10 gave after the learned potential's quench.", "known_error": "It was 4% from the measured density (root mean square) in 45 oxide glasses and dense films.", "g_per_cm3": 6.09}, "thermal_conductivity": {"method": "Calculated by the harmonic theory of Allen and Feldman, in r²SCAN+rVV10 without spin, by our plane-wave PAW DFT code. That relaxed the cell's atoms again at its volume, to 0.003 eV/Å, and found its force constants by perturbation theory, at 500 eV and Γ. They were interpolated to 4×4×4 wavevectors, with the long-ranged forces of the Born charges. A mode's diffusivity sums its couplings to the others by the heat flux, and we gave that sum's delta function a Gaussian's standard deviation of 1.1 meV, which is four spacings of the lower half of the modes. The modes have Bose–Einstein statistics, and the structure is frozen at every temperature. Anharmonicity, the long free paths of sound waves, any electrons' heat and a film's interfaces are left out.", "known_error": "It usually reads low, and it failed its check on films. For about 55 bulk oxide glasses at room temperature, it gave a median 0.8 of the measured value, and 0.65 to 1.1 for eight in ten. About a quarter of those were measured as diffusivities, which we multiplied by our own heat capacities. For 19 oxide and nitride films the median was 0.8 too, but that range was 0.5 to 1.6, and it predicted the changes between one laboratory's films no better than assuming none. In–Zn and In–Ga–Zn oxides read 0.45 to 0.75, and no oxide of Hf or Zr could be checked. Other temperatures are nearly unchecked, and the cold values can be much lower still, as Si₃N₄'s was at 100 K.", "at_300_k_w_per_m_k": 0.762, "along_x_y_and_z_at_300_k_w_per_m_k": [0.851, 0.755, 0.679], "by_temperature_w_per_m_k": {"100 K": 0.395, "150 K": 0.538, "200 K": 0.638, "250 K": 0.709, "300 K": 0.762, "400 K": 0.83, "500 K": 0.87, "600 K": 0.895}}, "dielectric_response": {"method": "Perturbation theory in r²SCAN+rVV10 by our DFT code, on a shifted 2×2×2 mesh, with the ions' part from the harmonic modes at Γ. One soft mode can dominate that part in a cell.", "known_error": "These weren't themselves checked against measurements. In 356 oxide cells both constants were a median 2% above those of a method in VASP, whose static constant erred by about 25% against measured oxides. That one was 1.6 to 1.8 times too high for five of nine films with much La or Zr, and only 0.4 to 0.6 of the four highest measured constants, those of Nb₂O₅, SrTa₂O₆, LaLuO₃ and a bismuth borate.", "electronic_dielectric_constant": 4.46, "static_dielectric_constant": 25.7, "mean_born_charges_e": {"Ge": 4.14, "Nb": 6.47, "O": -2.55, "Ta": 6.44}}, "run_times": ["r²SCAN+rVV10 relaxation, perturbation theory with a field and Allen–Feldman sums in our DFT code (97 atoms): 492 s on 16 vCPUs (AMD EPYC)."]}